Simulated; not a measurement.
{"formula": "Ga2GeBr8", "space_group": "C2/m", "property": "electric field gradients and quadrupole couplings", "method": {"name": "r²SCAN+rVV10", "program": "dft", "known_error": "In our tests on 74 crystals, 83 quadrupole couplings of various elements lay typically 10% from the measured ones, and within 25% four times in five, though small ones can be far off."}, "notes": ["The gradients are for atoms at rest. Vzz is the tensor's principal value of largest size. A coupling is the size of eQVzz/h, for the isotope's tabulated quadrupole moment Q (Stone, IAEA, INDC(NDS)-0833, 2021). A site's number counts its element's sites in the structure's order.", "The remaining notes are on the crystal's structure and ground state.", "The gap of a halide in r²SCAN+rVV10 is typically 25 to 35% too narrow, by our tests."], "caution": "Some of these results are doubtful; see the notes after them.", "values": {"sites": {"Ga": {"Vzz_1e21_V_per_m2": -3.87, "asymmetry": 0.41, "isotope": "69Ga", "quadrupole_coupling_size_MHz": 16.0, "highest_NQR_line_MHz": 8.21}, "Ge": {"Vzz_1e21_V_per_m2": 1.6, "asymmetry": 0.95, "isotope": "73Ge", "quadrupole_coupling_size_MHz": 7.6, "highest_NQR_line_MHz": 1.17}, "Br1": {"Vzz_1e21_V_per_m2": 36.7, "asymmetry": 0.52, "Vzz_axis": "towards a neighbouring Ga", "isotope": "79Br", "quadrupole_coupling_size_MHz": 274, "highest_NQR_line_MHz": 143}, "Br2": {"Vzz_1e21_V_per_m2": 45.5, "asymmetry": 0.0, "Vzz_axis": "towards a neighbouring Ga", "isotope": "79Br", "quadrupole_coupling_size_MHz": 340, "highest_NQR_line_MHz": 170}, "Br3": {"Vzz_1e21_V_per_m2": 30.1, "asymmetry": 0.98, "isotope": "79Br", "quadrupole_coupling_size_MHz": 225, "highest_NQR_line_MHz": 129}}}, "structure": {"cell": {"a": 13.557, "b": 8.05, "c": 6.405, "beta": 93.86}, "sites": [["Ga", "4i", 0.1803, 0, 0.6264], ["Ge", "2a", 0, 0, 0], ["Br", "4i", 0.1777, 0, 0.2581], ["Br", "4i", 0.3423, 0, 0.7517], ["Br", "8j", 0.0905, 0.2304, 0.7455]], "relaxed_in": "r²SCAN+rVV10", "starting_structure": "a calculated one, made by putting other elements into a structure from the Materials Project or the Crystallography Open Database and relaxing it with the learned potential PET-OMat"}, "ground_state": {"method": "r²SCAN+rVV10", "program": "dft", "energy_above_hull_meV_per_atom": 12, "magnetic_order": "none"}, "notes_on_the_results": {"notes": ["By Löwdin's projections, Br1's p orbital along the axis of Vzz holds 1.53 electrons, and the two across it 1.86 each on average; Br2's p orbital along the axis of Vzz holds 1.52 electrons, and the two across it 1.91 each on average; Br3's p orbital along the axis of Vzz holds 1.58 electrons, and the two across it 1.82 each on average. These counts move charge from anions to cations, so they compare only between sites with like neighbours, and to about 0.03 electron. In our tests such counts followed large changes of a gradient, but not always those of about 10%.", "Where the asymmetry is near 1, Vzz's sign and axis say little.", "The remaining notes are on the crystal's structure and ground state.", "The crystal lies 12 meV per atom above another structure of this formula, one from Alexandria in space group C2/c."]}, "run_times": {"this_property": ["r²SCAN+rVV10 single point with electric field gradients (11 atoms, 120 k-points): 10 s on 16 vCPUs (Intel Xeon).", "r²SCAN+rVV10 single point (11 atoms, 120 k-points): 10 s on 16 vCPUs (Intel Xeon).", "Together these used 5.3 vCPU-minutes."]}}